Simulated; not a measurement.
{"formula": "CaScAu2", "space_group": "P4/mmm", "property": "orbital make-up of the electronic states", "method": {"name": "r²SCAN, with Löwdin's projections of the states", "program": "our DFT code", "known_error": "In our tests on 61 crystals, our DFT code and VASP agreed within 0.05 eV on a centre and 1 point on a share nine times in ten, but another choice of orbitals often changes a share by 10 to 60% of itself, and typically moves a centre by 0.1 eV, or by 0.3 for an early metal's d and 0.7 for a metal's p."}, "notes": ["Our DFT code projects the states on free atoms' orbitals, made orthogonal by Löwdin's method, and our own script averages over energy, so counts and shares are approximate.", "A shell's centre is the mean energy of the middle 80% of its filled states, over all its element's atoms, and its marks are the means around their 10% and 90% points. Its count includes its share of the bonds, so a formally empty shell has one too.", "Energies are from the Fermi level, and states are counted down to −12 eV, or −17 for Sc 3d. A shell may have gaps between its marks, so its centre is a mean and needn't be a level. Weight in a distant band can pull a mark far out, and the centre too.", "Densities of states are of both spins, and are converged to about 5%, except beside narrow peaks and in dips. Those at the Fermi level are averaged over about 0.1 eV, so beside a steep edge they take in its tail.", "The rest of the states lies in shells that aren't named, such as most elements' outer s, or in no orbital, as between the atoms. Most metals' empty p shells aren't projected on, so their neighbours' counts and shares take in part of that weight.", "The empty d shell of Ca is projected on for the shares, and not for the counts.", "The d shells of Ca and Sc are wide enough to take in part of the neighbours' states, so their weight in the filled states and at the Fermi level can be too high.", "These states are calculated without spin–orbit coupling, which would split Au 5d."], "structure": {"cell": {"a": 4.97, "c": 3.4}, "sites": [["Ca", "1a", 0, 0, 0], ["Sc", "1c", 0.5, 0.5, 0], ["Au", "2e", 0, 0.5, 0.5]], "relaxed_in": "r²SCAN", "starting_structure": "a calculated one from the Alexandria database"}, "values": {"filled_shells": {"Sc 3d": {"electrons_per_atom": 1.9, "centre_eV": -1.98, "lower_mark_eV": -5.4, "upper_mark_eV": -0.2}, "Au 5d": {"electrons_per_atom": 9.7, "centre_eV": -4.89, "lower_mark_eV": -5.6, "upper_mark_eV": -4.0}}, "states_at_the_fermi_level_per_eV_per_atom": 0.63, "mean_states_per_eV_per_atom_in_ranges_from_the_fermi_level": {"−1.5 to 0 eV": 0.45, "−0.3 to 0 eV": 0.65, "0 to 0.3 eV": 0.62, "0 to 1.5 eV": 0.83}, "shares_at_the_fermi_level_percent": {"Sc 3d": 45, "Ca 3d": 13, "Au 5d": 6, "the rest": 36}, "states_at_the_fermi_level_per_eV_per_atom_of_its_element": {"Ca 3d": 0.33, "Sc 3d": 1.13, "Au 5d": 0.077}}, "ground_state": {"method": "r²SCAN", "program": "our DFT code", "energy_above_hull_meV_per_atom": 62, "magnetic_order": "none"}, "notes_on_the_results": {"notes": ["Within 1.5 eV of the Fermi level the density of states, per eV and atom and averaged over about 0.1 eV, is highest (1.68) at +1.15 eV. It stays above half of that from +0.93 to +1.38 eV. Within 1.5 eV of the Fermi level it is lowest (0.15) at the lower end of that range."]}, "run_times": {"this_property": ["Our DFT code, r²SCAN single point with density of states, 2 runs (4 atoms, 539 k-points, 3,211-point k-mesh for the density of states): 34 to 35 s each on 4 vCPUs (Intel Xeon).", "Of these, the runs added for the analysis of the shells (methods run: r²SCAN) used 2.3 vCPU-minutes.", "Of these, the runs added for the analysis of the Fermi level (methods run: r²SCAN) used 2.3 vCPU-minutes.", "A calculation may also rest on runs that weren't added for it."]}}